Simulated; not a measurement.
{"formula": "Gd2O2(SeO4)", "space_group": "I-42m", "property": "electric field gradients and quadrupole couplings", "method": {"name": "r²SCAN", "program": "dft", "known_error": "In our tests on 74 crystals, none a known magnet or with a U, 83 quadrupole couplings lay typically 10% from the measured ones, but small ones can be far off, and in four salts with nearly degenerate d orbitals Fe's Mössbauer splittings were mostly 1.6 to 3 times too large."}, "notes": ["The gradients are for atoms at rest. Vzz is the tensor's principal value of largest size. A coupling is the size of eQVzz/h, for the isotope's tabulated quadrupole moment Q (Stone, IAEA, INDC(NDS)-0833, 2021). A site's number counts its element's sites in the structure's order.", "Spin–orbit coupling is left out, which can move the gradients at and beside Gd. In our tests it moved some heavy elements' by next to nothing, and Bi's in Bi₂Se₃ by over half.", "The gradient at Gd is less sure than the known error says: in our tests on three metals, Gd's was 0.4 to 1.6 times the measured one.", "The gradients are those of the magnetic state, whose order, uneven filling of the orbitals or slight distortion can give a site a gradient or an asymmetry that the structure's symmetry forbids. Where it makes a site's atoms differ, the largest is given. An NQR line leaves out the hyperfine field of that order, which would split it.", "The remaining notes are on the crystal's structure and ground state.", "The gap in r²SCAN is typically 20 to 30% too narrow, by our tests.", "r²SCAN can choose the wrong magnetic order, or give one to a crystal that really has none."], "caution": "The crystal's structure or ground state is in some doubt; see the notes after the results.", "values": {"sites": {"Gd": {"Vzz_1e21_V_per_m2": -20.7, "asymmetry": 0.15, "isotope": "155Gd", "quadrupole_coupling_size_MHz": 636, "highest_NQR_line_MHz": 319}, "Se": {"Vzz_1e21_V_per_m2": -1.38, "asymmetry": 0.0}, "O1": {"Vzz_1e21_V_per_m2": -0.27, "asymmetry": 0.0, "Vzz_axis": "along c", "isotope": "17O", "quadrupole_coupling_size_MHz": 0.164, "highest_NQR_line_MHz": 0.049}, "O2": {"Vzz_1e21_V_per_m2": 17.6, "asymmetry": 0.05, "Vzz_axis": "towards a neighbouring Se", "isotope": "17O", "quadrupole_coupling_size_MHz": 10.9, "highest_NQR_line_MHz": 3.27}}}, "structure": {"cell": {"a": 4.084, "c": 15.123}, "sites": [["Gd", "4e", 0, 0, 0.3208], ["Se", "2a", 0, 0, 0], ["O", "4d", 0, 0.5, 0.25], ["O", "8i", 0.2242, 0.2242, 0.066]], "relaxed_in": "r²SCAN", "starting_structure": "a calculated one, made by putting other elements into a structure from the Materials Project or the Crystallography Open Database and relaxing it with the learned potential PET-OMat"}, "ground_state": {"method": "r²SCAN", "program": "dft", "energy_above_hull_meV_per_atom": 71, "magnetic_order": "antiferromagnetic"}, "notes_on_the_results": {"notes": ["By Löwdin's projections, O1's p orbital along the axis of Vzz holds 1.68 electrons, and the two across it 1.65 each on average; O2's p orbital along the axis of Vzz holds 1.37 electrons, and the two across it 1.81 each on average. These counts move charge from anions to cations, so they compare only between sites with like neighbours, and to about 0.03 electron. In our tests such counts followed large changes of a gradient, but not always those of about 10%.", "The remaining notes are on the crystal's structure and ground state.", "The crystal lies 71 meV per atom above another structure of this formula, one built by analogy with a form of La₂SO₆, in space group C2/c."]}, "run_times": {"this_property": ["r²SCAN single point with electric field gradients (9 atoms, 400 k-points, spin-polarised): 2.4 min on 4 vCPUs (Intel Xeon).", "r²SCAN single point (9 atoms, 400 k-points, spin-polarised): 2.9 min on 4 vCPUs (Intel Xeon).", "Together these used 21 vCPU-minutes."]}}